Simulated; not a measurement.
{"formula": "C19H14N4OS", "space_group": "P-1", "property": "orbital make-up of the electronic states", "method": {"name": "r²SCAN+rVV10, with Löwdin's projections of the states", "program": "our DFT code", "known_error": "In our tests on 61 crystals, our DFT code and VASP agreed within 0.05 eV on a centre and 1 point on a share nine times in ten, but another choice of orbitals often changes a share by 10 to 60% of itself, and typically moves a centre by 0.1 eV, or by 0.3 for an early metal's d and 0.7 for a metal's p."}, "notes": ["Our DFT code projects the states on free atoms' orbitals, made orthogonal by Löwdin's method, and our own script averages over energy, so counts and shares are approximate.", "A shell's centre is the mean energy of the middle 80% of its filled states, over all its element's atoms, and its marks are the means around their 10% and 90% points. Its count includes its share of the bonds, so a formally empty shell has one too.", "What a shell has below the lowest energy that is counted, as in the 2s bands of N, O and F, is left out, so its count can be short.", "Energies are from the valence-band top, and states are counted down to −12 eV. A shell may have gaps between its marks, so its centre is a mean and needn't be a level. Weight in a distant band can pull a mark far out, and the centre too.", "The shares of the highest filled and the lowest empty state are means over any states that are degenerate with them. Those within 0.3 eV can differ, since a flatter band nearby can outweigh that state.", "The rest of the states lies in shells that aren't named, such as most elements' outer s, or in no orbital, as between the atoms.", "The remaining notes are on the crystal's structure and ground state.", "In a crystal of molecules, the gap in r²SCAN+rVV10 was typically 35 to 45% narrower than by G₀W₀ in our tests."], "structure": {"cell": {"a": 9.097, "b": 9.235, "c": 10.338, "alpha": 114.98, "beta": 97.91, "gamma": 95.59}, "sites": [["C", "2i", 0.0017, 0.2679, 0.0319], ["C", "2i", 0.0188, 0.8496, 0.1129], ["C", "2i", 0.05, 0.1181, 0.4037], ["C", "2i", 0.0821, 0.2169, 0.5522], ["C", "2i", 0.119, 0.4161, 0.077], ["C", "2i", 0.1273, 0.9882, 0.168], ["C", "2i", 0.1623, 0.1062, 0.3212], ["C", "2i", 0.1607, 0.5107, 0.3529], ["C", "2i", 0.1762, 0.5362, 0.2307], ["C", "2i", 0.1807, 0.8785, 0.9247], ["C", "2i", 0.2257, 0.3061, 0.621], ["C", "2i", 0.2231, 0.6323, 0.4918], ["C", "2i", 0.2566, 0.6846, 0.2516], ["C", "2i", 0.3005, 0.7794, 0.5106], ["C", "2i", 0.3065, 0.1989, 0.3907], ["C", "2i", 0.3177, 0.8054, 0.3899], ["C", "2i", 0.3372, 0.2975, 0.5396], ["C", "2i", 0.3434, 0.0727, 0.9533], ["C", "2i", 0.4659, 0.637, 0.9209], ["H", "2i", 0.006, 0.7745, 0.3857], ["H", "2i", 0.0474, 0.1735, 0.8167], ["H", "2i", 0.0635, 0.9472, 0.6488], ["H", "2i", 0.0995, 0.3976, 0.3397], ["H", "2i", 0.2087, 0.6138, 0.5865], ["H", "2i", 0.2486, 0.3821, 0.7372], ["H", "2i", 0.2684, 0.7026, 0.1564], ["H", "2i", 0.3453, 0.8734, 0.6199], ["H", "2i", 0.3785, 0.9197, 0.404], ["H", "2i", 0.3937, 0.1928, 0.3283], ["H", "2i", 0.3798, 0.5623, 0.9406], ["H", "2i", 0.4167, 0.6718, 0.8382], ["H", "2i", 0.4491, 0.3681, 0.5919], ["H", "2i", 0.4413, 0.4273, 0.1118], ["O", "2i", 0.1668, 0.4357, 0.979], ["N", "2i", 0.0802, 0.7436, 0.8745], ["N", "2i", 0.2044, 1.0012, 0.0682], ["N", "2i", 0.2711, 0.9246, 0.8532], ["N", "2i", 0.3085, 0.1262, 0.0858], ["S", "2i", 0.4706, 0.1856, 0.9073]], "relaxed_in": "r²SCAN+rVV10", "starting_structure": "a measured one from the Crystallography Open Database"}, "values": {"filled_shells": {"C 2p": {"electrons_per_atom": 2.7, "centre_eV": -4.73, "lower_mark_eV": -9.2, "upper_mark_eV": -1.0}, "H 1s": {"electrons_per_atom": 0.7, "centre_eV": -5.45, "lower_mark_eV": -9.5, "upper_mark_eV": -2.8}, "O 2p": {"electrons_per_atom": 4.6, "centre_eV": -3.39, "lower_mark_eV": -6.7, "upper_mark_eV": -0.6}, "N 2p": {"electrons_per_atom": 3.3, "centre_eV": -4.34, "lower_mark_eV": -9.7, "upper_mark_eV": -0.9}, "S 3p": {"electrons_per_atom": 3.8, "centre_eV": -2.61, "lower_mark_eV": -6.1, "upper_mark_eV": -0.1}}, "shares_within_0.3_eV_of_the_valence_band_top_percent": {"S 3p": 55, "N 2p": 21, "C 2p": 18, "H 1s": 3, "O 2p": 2, "the rest": 1}, "shares_within_0.3_eV_of_the_conduction_band_bottom_percent": {"C 2p": 56, "N 2p": 25, "O 2p": 15, "S 3p": 1, "the rest": 3}, "shares_of_the_highest_filled_state_percent": {"S 3p": 60, "N 2p": 21, "C 2p": 13, "H 1s": 4, "O 2p": 1, "the rest": 1}, "shares_of_the_lowest_empty_state_percent": {"C 2p": 58, "N 2p": 24, "O 2p": 15, "the rest": 3}}, "ground_state": {"method": "r²SCAN+rVV10", "program": "our DFT code", "energy_above_hull_meV_per_atom": 245, "magnetic_order": "none"}, "run_times": {"this_property": ["Our DFT code, r²SCAN+rVV10 single point with density of states (78 atoms, 3×3×3 k-mesh, 294-point k-mesh for the density of states): 3.5 min on 16 vCPUs (AMD EPYC)."]}}